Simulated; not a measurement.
{"formula": "Rb2HfBr5F", "space_group": "I4mm", "property": "orbital make-up of the electronic states", "method": {"name": "r²SCAN+rVV10, with Löwdin's projections of the states", "program": "our DFT code", "known_error": "In our tests on 61 crystals, our DFT code and VASP agreed within 0.05 eV on a centre and 1 point on a share nine times in ten, but another choice of orbitals often changes a share by 10 to 60% of itself, and typically moves a centre by 0.1 eV, or by 0.3 for an early metal's d and 0.7 for a metal's p."}, "notes": ["Our DFT code projects the states on free atoms' orbitals, made orthogonal by Löwdin's method, and our own script averages over energy, so counts and shares are approximate.", "A shell's centre is the mean energy of the middle 80% of its filled states, over all its element's atoms, and its marks are the means around their 10% and 90% points. Its count includes its share of the bonds, so a formally empty shell has one too.", "What a shell has below the lowest energy that is counted, as in the 2s bands of N, O and F, is left out, so its count can be short.", "Energies are from the valence-band top, and states are counted down to −12 eV, or −17 for Rb 4p. A shell may have gaps between its marks, so its centre is a mean and needn't be a level. Weight in a distant band can pull a mark far out, and the centre too.", "The shares of the highest filled and the lowest empty state are means over any states that are degenerate with them. Those within 0.3 eV can differ, since a flatter band nearby can outweigh that state.", "The rest of the states lies in shells that aren't named, such as most elements' outer s, or in no orbital, as between the atoms. Most metals' empty p shells aren't projected on, so their neighbours' counts and shares take in part of that weight.", "These states are calculated without spin–orbit coupling, which would split Br 4p, Hf 5d and Rb 4p.", "The remaining notes are on the crystal's structure and ground state.", "The gap of a halide in r²SCAN+rVV10 is typically 25 to 35% too narrow, by our tests.", "With spin–orbit coupling a gap in r²SCAN+rVV10 is usually too narrow, so it needn't be nearer the real one than the gap without."], "values": {"filled_shells": {"Rb 4p": {"electrons_per_atom": 6.0, "centre_eV": -9.48, "lower_mark_eV": -9.5, "upper_mark_eV": -9.4}, "Hf 5d": {"electrons_per_atom": 2.0, "centre_eV": -2.81, "lower_mark_eV": -4.3, "upper_mark_eV": -1.4}, "Br 4p": {"electrons_per_atom": 5.5, "centre_eV": -1.52, "lower_mark_eV": -2.9, "upper_mark_eV": -0.4}, "F 2p": {"electrons_per_atom": 5.5, "centre_eV": -4.22, "lower_mark_eV": -4.7, "upper_mark_eV": -3.0}}, "shares_within_0.3_eV_of_the_valence_band_top_percent": {"Br 4p": 98, "Hf 5d": 1, "the rest": 1}, "shares_within_0.3_eV_of_the_conduction_band_bottom_percent": {"Hf 5d": 77, "Br 4p": 15, "the rest": 8}, "shares_of_the_highest_filled_state_percent": {"Br 4p": 99, "the rest": 1}, "shares_of_the_lowest_empty_state_percent": {"Hf 5d": 77, "Br 4p": 16, "the rest": 8}}, "structure": {"cell": {"a": 7.512, "c": 10.13}, "sites": [["Rb", "4b", 0, 0.5, 0], ["Hf", "2a", 0, 0, 0.2461], ["Br", "2a", 0, 0, 0.5048], ["Br", "8c", 0.2465, 0.2465, 0.2499], ["F", "2a", 0, 0, 0.0554]], "relaxed_in": "r²SCAN+rVV10", "starting_structure": "a calculated one from the Alexandria database"}, "ground_state": {"method": "r²SCAN+rVV10", "program": "our DFT code", "energy_above_hull_meV_per_atom": 38, "magnetic_order": "none"}, "notes_on_the_results": {"notes": ["The highest energy at which Rb 4p holds most of the states is −9.39 eV, and the next band begins 4.65 eV above that."]}, "run_times": {"this_property": ["Our DFT code, r²SCAN+rVV10 single point with density of states (9 atoms, 5×5×5 k-mesh, 11×11×11 k-mesh for the density of states): 55 s on 16 vCPUs (Intel Xeon)."]}}